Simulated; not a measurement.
{"formula": "MgPd8Pt2", "space_group": "C2/m", "property": "Bader charges", "method": {"name": "r²SCAN, with Bader's analysis of the density", "program": "our DFT code", "known_error": "In our tests on over 100 crystals, our DFT code's and VASP's mean charges of an element differed by 0.01 e in the median, and by about 0.3 e at most, in perchlorates, where our DFT code's match a calculation with all the electrons."}, "notes": ["Sites are numbered by element in the order of the structure's list, and are given only where an element's atoms differ by 0.05 e or more.", "A Bader charge is not an oxidation state: in a salt it's usually smaller, and in an alloy it also counts how the atoms share the space.", "Our own script averages the atoms' charges, and gives any maximum of the density on a bond between two like atoms of a non-metal or metalloid to those atoms.", "Electrons between the atoms, as in an electride, count as an atom's unless the density has a maximum there.", "The values leave out spin–orbit coupling."], "caution": "The crystal's structure or ground state is in some doubt; see the notes after the results.", "values": {"mean_charges_e": {"Mg": 1.62, "Pd": -0.16, "Pt": -0.18}, "charges_of_unlike_sites_e": {"Pd1": -0.09, "Pd2": -0.09, "Pd3": -0.21, "Pd4": -0.24}, "mean_basin_volumes_Å3": {"Mg": 5.2, "Pd": 15.8, "Pt": 16.7}}, "structure": {"cell": {"a": 14.131, "b": 3.926, "c": 6.167, "beta": 105}, "sites": [["Mg", "2a", 0, 0, 0], ["Pd", "4i", 0.0904, 0, 0.4507], ["Pd", "4i", 0.1819, 0, 0.9093], ["Pd", "4i", 0.3646, 0, 0.8205], ["Pd", "4i", 0.455, 0, 0.2718], ["Pt", "4i", 0.2746, 0, 0.3671]], "relaxed_in": "r²SCAN", "starting_structure": "a calculated one from the Alexandria database"}, "ground_state": {"method": "r²SCAN", "program": "our DFT code", "energy_above_hull_meV_per_atom": 25, "magnetic_order": "ferromagnetic", "kind_of_order_is_decided_in_this_method": false}, "notes_on_the_results": {"notes": ["The remaining notes are on the crystal's structure and ground state.", "The magnetic order is undecided, since the lowest states are too close to rank with confidence. DFT often gives a metal weak moments that the real one lacks, so this one's may not be real.", "The moments vanish in a run with spin–orbit coupling, so the magnetic order that is given may exist only without it."]}, "run_times": {"this_property": ["Our DFT code, r²SCAN single point with Bader charges (11 atoms, 600 k-points, spin-polarised): 1.8 min on 16 vCPUs (AMD EPYC)."]}}